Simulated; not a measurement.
{"formula": "Hf4Ti3", "space_group": "P6_3/m", "property": "relaxed structure and formation energy", "method": {"name": "r²SCAN", "program": "dft", "known_error": "On alloys and other crystals with few anions or none in our tests, it missed measured formation enthalpies by 0.05 eV per atom and volumes by 1.5% on average. Its competing phases and elements may have used any of our builds. Put on one zero, their energies agreed within 0.13 meV per atom in nine of ten, but about one magnetic run in fifty ended in another state."}, "notes": ["A learned potential took the relaxation's first steps, and DFT finished it. No distortion of lower symmetry was looked for, except any that an order of spins or orbitals brings, so the crystal may be unstable against one.", "The values with spin–orbit coupling rest on a further run, with no atom moved. All the others leave it out.", "The hull is built from a list of measured and predicted phases of these elements, in the same method. Most of those were relaxed by a learned potential and then loosely by DFT, which in a few left the potential's cell as it was.", "In our tests the cohesive energies of 22 transition metals missed by 0.4 eV per atom on average, and a compound carries its elements' errors in proportion.", "The states at the Fermi level are averaged over about 0.1 eV.", "A label such as Hf1 counts that element's sites, in the structure's order.", "The formation energy is relative to hcp Hf and ω-Ti (lower in r²SCAN than its usual form).", "Our list of phases has no other structure of this formula, so none was compared."], "structure": {"cell": {"a": 8.196, "c": 4.861}, "sites": [["Hf", "2c", "1/3", "2/3", 0.25], ["Hf", "6h", 0.4611, 0.0927, 0.25], ["Ti", "6h", 0.0405, 0.8172, 0.25]], "relaxed_in": "r²SCAN", "before_relaxation": {"source": "a calculated one from the Alexandria database", "space_group": "P6_3/m", "cell": {"a": 8.198, "c": 4.872}, "sites": [["Hf", "2c", "1/3", "2/3", 0.25], ["Hf", "6h", 0.4606, 0.0929, 0.25], ["Ti", "6h", 0.0405, 0.818, 0.25]]}}, "values": {"formation_energy_eV_per_atom": 0.038, "energy_above_hull_meV_per_atom": 49, "cohesive_energy_eV_per_atom": 5.61, "band_gap_eV": 0.0, "states_at_fermi_level_per_eV_per_atom": 0.85, "unenhanced_sommerfeld_coefficient_mJ_per_K2_per_mol_of_atoms": 2.01, "density_g_per_cm3": 10.07, "volume_Å3_per_atom": 20.2, "magnetic_order": "none", "formation_energy_with_spin_orbit_eV_per_atom": 0.035, "band_gap_with_spin_orbit_eV": 0.0, "states_at_fermi_level_with_spin_orbit_per_eV_per_atom": 0.86, "dimensions_of_bonding": 3, "is_polar": false, "nearest_neighbours_Å": {"Ti–Ti": 2.92, "Hf–Ti": 2.96, "Hf–Hf": 3.05}, "neighbours": {"Hf1": "9 Hf (6 at 3.05 and 3 at 3.10 Å) and 3 Ti at 3.20 Å [anticuboctahedron]", "Hf2": "5 Ti at 2.96 to 3.27 Å and 7 Hf (2 at 3.05, 3 at 3.10 and 2 at 3.20 Å) [anticuboctahedron]", "Ti": "6 Ti (2 at 2.92 and 4 at 2.96 Å) and 6 Hf at 2.96 to 3.27 Å [anticuboctahedron]"}, "lowest_mixture_of_other_formulas": [{"formula": "HfTi2", "space_group": "P6/mmm", "share_of_atoms": 0.643, "formation_energy_eV_per_atom": -0.017, "structure_is_from": "OQMD"}, {"formula": "Hf", "share_of_atoms": 0.357}], "energy_above_that_mixture_meV_per_atom": 49}, "notes_on_the_results": {"notes": ["The relaxed crystal is itself among the listed phases, one from Alexandria.", "No lower state came from starting with parallel or opposed spins."]}, "run_times": {"relaxation_and_ground_state": ["The learned potential PET-MAD, first guess at the structure, which DFT may not use (14 atoms): 10 s on 4 vCPUs (AMD EPYC).", "r²SCAN single point, 3 runs (14 atoms): from 40 s (200 k-points, light settings) to 48 s (45 k-points, spin-polarised) on 4 vCPUs (Intel Xeon), summing to 2.2 min.", "r²SCAN single point, 9 runs: from 13 s (14 atoms, 200 k-points, spin-polarised, light settings) to 2.8 min (28 atoms, 144 k-points, spin-polarised, light settings) on 16 vCPUs (Intel Xeon), summing to 7.7 min.", "r²SCAN relaxation (14 atoms, 200 k-points, 5 steps): 23 s on 16 vCPUs (Intel Xeon).", "r²SCAN single point with band energies (14 atoms, 200 k-points, bands at 108 k-points): 28 s on 16 vCPUs (Intel Xeon).", "r²SCAN single point with density of states (14 atoms, 96 k-points, 768-point k-mesh for the density of states): 15 s on 16 vCPUs (Intel Xeon).", "r²SCAN+SOC single point with density of states (14 atoms, 96 k-points, 768-point k-mesh for the density of states): 57 s on 16 vCPUs (Intel Xeon).", "Together these used 2.7 vCPU-hours."]}}